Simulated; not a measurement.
{"step": "Ge–H + H₂O → Ge–OH + H₂", "site": "a dangling bond on Ge, backed by three Ge", "place": "0.9 Å into the Ge from interface 1, Ge(001) under GeO₂", "stack": "GeO₂ on Ge(001)", "series": ["a molecule that takes the H off one passivated site (at H98, a dangling bond on Ge, backed by three Ge) in a stack of GeO₂ on Ge(001), by the molecule", "water at one passivated site (at H98, a dangling bond on Ge, backed by three Ge) in a stack of GeO₂ on Ge(001), by the passivant", "the step X–H + H₂O → X–OH + H₂ (X is the site's own atom), at the dangling bonds in a stack of GeO₂ on Ge(001)"], "model": "The clean cell has 193 atoms and is 11.4 × 11.4 Å in the plane. It repeats 18 Å of Ge and 11 Å of amorphous GeO₂, with no vacuum. In the plane the Ge has r²SCAN's lattice constant (a = 5.677 Å). The film is one small, fully bonded network of about 3.6 g/cm³, which stands in for the glass. The channel's atoms with one, two and three bonds to O number 4, 4 and 0 at interface 1, and 1, 4 and 3 at interface 2. The cell is one of 48 networks that were annealed by switching bonds under a model of springs, with six H atoms on chosen sorts of site. The learned potential PET-MAD relaxed the lowest, and r²SCAN chose among eight for a low energy, a clean gap, a small field in the channel and a usual density. The cell was aged until 47 anneals and pushes with PET-MAD proposed nothing that r²SCAN put 0.01 eV lower. r²SCAN then relaxed its atoms and its period. A real interface has many local structures, and this is only one.", "method": "Plane-wave PAW DFT in our DFT code, with waves that fade out about a cutoff of 510 eV and end at 561, the one k-point (¼, ¼, ¼) and 0.01 eV of Gaussian smearing. A model of springs sketched routes for this step, with its possible partners and the sides from which they meet. A learned potential followed those, and proposed 4 routes. The meta-GGA r²SCAN took a single point at each one's top, and relaxed the ends of each, with all atoms free in a fixed lattice. It ran a climbing-image nudged elastic band of five inner images on 2 of them, and the one with about the lowest top is given, with a preference for the named bonds and for low ends. The screened hybrid HSE06 then relaxed that route's ends and band again. The values in the double range-separated hybrid HISS are single points on HSE06's structures. The values in r²SCAN+rVV10 and the GGA RPBE are single points on r²SCAN's structures. The periodic images of each stage's fitted dipole are removed by this study's own model of layered dielectrics. Every functional's start, top and end were solved with a search for lower electronic states. This is one step at one site of one model, and another mechanism can be lower. The energies have no vibrations, tunnelling or temperature.", "known_errors": "Against 10 measured activation energies of H₂'s reaction with dangling bonds and of the H's loss, with zero-point terms, HSE06 was 0.35 eV off on average (16% of their size). That missed our marks, but beat predicting no change between like cases. The others' mean misses were: HISS 0.36 eV (17%), r²SCAN 0.39 eV (18%). At the Si and Ge of a channel, its barriers counted from H₂ in the gas were on average 0.33 eV too low (21%), and its energies to free an H atom 0.48 eV too high (18%). Some of the measured barriers count from H₂ dissolved in the oxide, which could move that first error by 0.1 eV (6%) either way. Those are all in Si, SiGe, SiC or SiO₂, and no other material's, passivant's or step's energy was checked. In 162 cases drawn at random, a wider search from another seed found a top over 0.1 eV lower in r²SCAN for 11, by up to 1.05 eV (65% of its barrier). In 124 cases, VASP's r²SCAN barrier on the same structures differed by 0.01 eV on average (0.9%).", "notes": ["In r²SCAN another route's end, with the products placed otherwise, lies 0.64 eV under this one's, so the barrier from there is that much higher."], "conventions": "The reaction energy is the end's less the start's. Each is this route's own local minimum, with the reactants or the products side by side, and their lowest form can lie well under it. Atoms keep their numbers in the clean stack, but for added ones and the site's own H, which follow those, and z runs across the layers. Each near atom is given in one periodic image, so a bond may cross the cell's edge. An IAO charge is an atom's charge in our DFT code's intrinsic atomic orbitals.", "bonds_in_HSE06": {"broken": ["Ge93–H194", "O195–H197"], "formed": ["Ge93–O195", "H194–H197"]}, "barrier_eV": {"HSE06": 1.78, "HISS": 1.93, "r²SCAN": 1.76, "r²SCAN+rVV10": 1.75, "RPBE": 1.76}, "reverse_barrier_eV": {"HSE06": 0.76, "HISS": 0.86, "r²SCAN": 0.74, "r²SCAN+rVV10": 0.72, "RPBE": 0.74}, "reaction_energy_eV": {"HSE06": 1.02, "HISS": 1.07, "r²SCAN": 1.02, "r²SCAN+rVV10": 1.03, "RPBE": 1.02}, "eV over the neutral passivated site alone and H₂O in the gas": {"start": {"HSE06": 0.07, "HISS": 0.02, "r²SCAN": -0.17, "r²SCAN+rVV10": -0.38, "RPBE": 0.46}, "top": {"HSE06": 1.85, "HISS": 1.94, "r²SCAN": 1.59, "r²SCAN+rVV10": 1.37, "RPBE": 2.21}, "end": {"HSE06": 1.09, "HISS": 1.08, "r²SCAN": 0.85, "r²SCAN+rVV10": 0.64, "RPBE": 1.48}}, "agreement_of_the_functionals": {"spread_of_the_barrier": "0.18 eV, or 10% of HSE06's barrier", "all_give_the_reaction_energy_one_sign": true}, "paths": {"HSE06": {"distance_along_it_angstrom": [0.0, 1.92, 3.26, 5.17, 7.13, 9.09, 11.34], "uncorrected_energy_eV": [0.0, 0.1, 0.0, 0.17, 0.55, 1.78, 1.02], "lengths_angstrom": {"Ge93–H194": [1.52, 1.52, 1.52, 1.52, 1.58, 2.66, 2.48], "Ge93–O195": [3.17, 3.07, 3.12, 3.0, 2.19, 1.9, 1.76], "H194–H197": [3.06, 2.44, 2.89, 2.5, 2.14, 1.09, 0.75], "O195–H197": [0.96, 0.96, 0.96, 0.96, 0.99, 1.13, 2.61]}}, "r²SCAN": {"distance_along_it_angstrom": [0.0, 2.02, 3.18, 5.01, 7.05, 8.56, 9.94], "uncorrected_energy_eV": [0.0, 0.11, 0.13, 0.48, 1.76, 1.14, 1.02], "lengths_angstrom": {"Ge93–H194": [1.52, 1.52, 1.52, 1.55, 2.67, 2.58, 2.49], "Ge93–O195": [3.19, 3.06, 2.87, 2.35, 1.92, 1.8, 1.77], "H194–H197": [3.11, 2.28, 2.08, 2.12, 1.11, 0.75, 0.75], "O195–H197": [0.97, 0.96, 0.97, 0.98, 1.12, 2.0, 2.59]}}}, "hydrogen's_vibrations_in_r²SCAN": {"moving_atoms_with_all_others_held": ["H194", "H197"], "harmonic_modes_per_cm": {"start": [463, 542, 632, 1212, 2135, 3579], "top": ["233i", 535, 1027, 1263, 1469, 1723], "end": [374, 448, 484, 538, 740, 4169]}, "zero_point_energy_to_add_eV": {"barrier": {"H": -0.158, "D": -0.112}, "reverse_barrier": {"H": -0.046, "D": -0.032}, "reaction_energy": {"H": -0.112, "D": -0.079}}}, "rates": {"about": "Estimates as (kT/h) exp(−barrier/kT), with any zero-point term above, and with no entropy or tunnelling. They are for atoms that already lie as at that end, so the supply of a reactant isn't in them. A barrier under 0.15 eV has none, nor has a path with no top between its ends, or an end that is held or that lies over a dip. The isotope ratio is from the harmonic partition functions of the modes above. An error of 0.1 eV is a factor of 18 at 125 °C, and of 6 at 400 °C.", "forward at 125 °C": {"log10_per_second": {"HSE06": -7.6, "HISS": -9.5, "r²SCAN": -7.4, "r²SCAN+rVV10": -7.2, "RPBE": -7.4}, "spread_in_decades": 2.3, "rate_over_that_with_D_for_every_moving_H": 4.7}, "forward at 400 °C": {"log10_per_second": {"HSE06": 1.0, "HISS": -0.1, "r²SCAN": 1.2, "r²SCAN+rVV10": 1.2, "RPBE": 1.2}, "spread_in_decades": 1.3, "rate_over_that_with_D_for_every_moving_H": 2.7}, "reverse at 125 °C": {"log10_per_second": {"HSE06": 3.9, "HISS": 2.6, "r²SCAN": 4.1, "r²SCAN+rVV10": 4.4, "RPBE": 4.1}, "spread_in_decades": 1.8, "rate_over_that_with_D_for_every_moving_H": 2.4}, "reverse at 400 °C": {"log10_per_second": {"HSE06": 7.8, "HISS": 7.1, "r²SCAN": 8.0, "r²SCAN+rVV10": 8.1, "RPBE": 8.0}, "spread_in_decades": 1.0, "rate_over_that_with_D_for_every_moving_H": 2.1}}, "electrons_in_HSE06": {"gap of Ge, eV": 0.67, "start": {"iao_charges": {"H194": -0.01, "O195": -0.77, "H196": 0.39, "H197": 0.39, "Ge93": 0.05}}, "top": {"iao_charges": {"H194": -0.27, "O195": -0.64, "H196": 0.42, "H197": 0.3, "Ge93": 0.34}}, "end": {"iao_charges": {"H194": 0.01, "O195": -0.79, "H196": 0.38, "H197": 0.02, "Ge93": 0.46}}}, "ends_in_HSE06": {"start": [{"atom": "H194", "bonds_angstrom": {"Ge93": 1.522}}, {"atom": "O195", "bonds_angstrom": {"H196": 0.959, "H197": 0.965}, "bond_angles_degrees": [103.6]}, {"atom": "H196", "bonds_angstrom": {"O195": 0.959}}, {"atom": "H197", "bonds_angstrom": {"O195": 0.965}}, {"atom": "Ge93", "bonds_angstrom": {"H194": 1.522, "Ge87": 2.406, "Ge97": 2.444, "Ge82": 2.45}, "bond_angles_degrees": [103.7, 109.1, 109.7, 109.8, 111.3, 112.8]}], "end": [{"atom": "H194", "bonds_angstrom": {"H197": 0.754}}, {"atom": "O195", "bonds_angstrom": {"H196": 0.974, "Ge93": 1.76}, "bond_angles_degrees": [118.9]}, {"atom": "H196", "bonds_angstrom": {"O195": 0.974}}, {"atom": "H197", "bonds_angstrom": {"H194": 0.754}}, {"atom": "Ge93", "bonds_angstrom": {"O195": 1.76, "Ge97": 2.418, "Ge87": 2.438, "Ge82": 2.508}, "bond_angles_degrees": [89.7, 106.0, 112.1, 113.8, 117.4, 117.6]}]}, "near_atoms_in_HSE06_angstrom": {"start": {"H197": [-0.44, -1.41, 3.04], "H194": [-0.37, -0.32, 0.18], "O195": [0.0, -1.8, 2.28], "H196": [0.67, -1.15, 2.05], "O182": [1.23, 1.07, 0.94], "Ge93": [-1.24, -1.29, -0.59], "Ge94": [1.69, 1.78, -0.63], "Ge127": [0.98, 1.96, 2.41], "Ge82": [-2.77, 0.16, -1.84], "Ge87": [0.06, -2.59, -2.14], "Ge86": [2.8, 0.15, -2.06], "O164": [-0.54, 2.79, 2.14], "Ge85": [0.0, 3.06, -1.88], "O150": [1.22, -3.71, 0.69], "O192": [3.58, -0.99, 0.91], "O133": [0.75, 0.85, 3.74], "Ge77": [-1.4, 1.62, -3.31], "Ge78": [1.37, -1.13, -3.56], "O134": [-3.22, -1.34, 1.87], "Ge89": [3.65, -1.69, -0.74], "Ge97": [-2.52, -2.68, 0.97], "O139": [-1.65, -0.38, 4.03], "O183": [-1.9, -3.84, 2.15], "O146": [2.59, -2.65, 3.07], "Ge112": [-0.69, 0.89, 4.74], "Ge118": [-3.27, -0.83, 3.52], "Ge69": [-0.05, 0.3, -4.88], "Ge131": [3.93, -1.7, 2.45], "Ge122": [1.97, -4.04, 2.22], "Ge121": [-0.88, -5.24, 2.28], "O185": [0.7, -4.94, 2.99], "O186": [-1.57, -4.0, 5.16]}, "top, those over 0.1 Å from the start": {"H197": [0.0, 0.0, 0.0], "H194": [0.2, 0.45, -0.98], "O195": [-0.52, -0.7, 0.71], "H196": [0.15, -1.26, 1.14], "O182": [1.44, 1.1, 1.0], "Ge93": [-1.5, -1.58, -0.66], "Ge94": [1.53, 1.68, -0.69], "Ge127": [1.07, 2.0, 2.42], "O164": [-0.44, 2.84, 2.12], "O150": [1.16, -3.47, 0.74], "O134": [-3.34, -1.41, 1.82], "Ge97": [-2.77, -2.85, 0.98], "O139": [-1.59, -0.42, 3.88], "O183": [-1.8, -3.73, 2.18], "Ge112": [-0.65, 0.83, 4.65]}, "end, those over 0.1 Å from the start": {"H197": [-0.17, 0.55, -1.33], "H194": [0.36, 0.03, -1.5], "O195": [-0.56, -0.74, 0.91], "H196": [0.18, -0.12, 0.76], "O182": [1.27, 1.15, 0.85], "Ge93": [-1.35, -1.46, -0.49], "Ge94": [1.77, 1.89, -0.69], "O133": [0.77, 0.78, 3.65], "O134": [-3.41, -1.47, 1.85], "Ge97": [-2.68, -2.83, 0.99], "O139": [-1.66, -0.49, 3.94], "O183": [-1.85, -3.79, 2.23], "O146": [2.44, -2.63, 3.03], "Ge112": [-0.67, 0.76, 4.63], "Ge131": [3.82, -1.7, 2.45]}}, "other_routes_in_r²SCAN": ["Its top lies 0.03 eV over the given one's."], "run_times": ["r²SCAN relaxation in our DFT code (193 atoms): 119 s on 16 vCPUs (AMD EPYC).", "r²SCAN single point with a search for lower states in our DFT code, 4 runs (193 to 196 atoms): 159 to 655 s each on 16 vCPUs (AMD EPYC, AMD EPYC 9755, Intel Xeon).", "sketches of the reaction's routes from a model of springs: 7 s on 2 vCPUs (Intel Xeon).", "searches for saddles and their ends with a learned potential, and not DFT (196 atoms): 92 s on one shared H100.", "r²SCAN single point in our DFT code, 4 runs (196 atoms): 48 to 95 s each on 16 vCPUs (AMD EPYC).", "r²SCAN relaxation of a reaction's end in our DFT code, 8 runs (196 atoms): 135 to 335 s each on 16 vCPUs (AMD EPYC, AMD EPYC 9755, AMD EPYC 9R45, Intel Xeon, Intel Xeon 6975P-C).", "r²SCAN elastic band in our DFT code, 2 runs (196 atoms): 1,296 to 1,693 s each on 32 vCPUs (AMD EPYC 9755).", "HSE06 relaxation in our DFT code (193 atoms): 317 s on 32 vCPUs (AMD EPYC).", "HSE06 single point with a search for lower states in our DFT code (193 atoms): 48 s on one H200.", "HSE06 relaxation of a reaction's end in our DFT code, 2 runs (196 atoms): 244 to 508 s each on 32 vCPUs (AMD EPYC, AMD EPYC 9755).", "HSE06 elastic band in our DFT code (196 atoms): 226 s on one H100.", "HSE06 single point with a search for lower states in our DFT code, 3 runs (196 atoms): 43 to 44 s each on one H100.", "HISS single point with a search for lower states in our DFT code, 3 runs (196 atoms): 57 to 59 s each on one H100.", "HISS single point with a search for lower states in our DFT code (193 atoms): 60 s on one H200.", "RPBE single point with a search for lower states in our DFT code, 4 runs (193 to 196 atoms): 150 to 436 s each on 16 vCPUs (AMD EPYC, Intel Xeon).", "r²SCAN+rVV10 single point with a search for lower states in our DFT code, 4 runs (193 to 196 atoms): 207 to 395 s each on 16 vCPUs (AMD EPYC, AMD EPYC 9755, Intel Xeon).", "r²SCAN displacements of hydrogen in our DFT code, 3 runs (196 atoms): 593 to 1,950 s each on 16 vCPUs (Intel Xeon, Intel Xeon 6975P-C)."]}